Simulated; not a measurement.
{"formula": "TiFeSi2", "space_group": "Immm", "property": "Bader charges", "method": {"name": "r²SCAN, with Bader's analysis of the density", "program": "our DFT code", "known_error": "In our tests on over 100 crystals, our DFT code's and VASP's mean charges of an element differed by 0.01 e in the median, and by about 0.3 e at most, in perchlorates, where our DFT code's match a calculation with all the electrons."}, "notes": ["Sites are numbered by element in the order of the structure's list, and are given only where an element's atoms differ by 0.05 e or more.", "A Bader charge is not an oxidation state: in a salt it's usually smaller, and in an alloy it also counts how the atoms share the space.", "Our own script averages the atoms' charges, and gives any maximum of the density on a bond between two like atoms of a non-metal or metalloid to those atoms.", "Electrons between the atoms, as in an electride, count as an atom's unless the density has a maximum there.", "The remaining notes are on the crystal's structure and ground state.", "r²SCAN can give a metal moments that are too large, or that the real one lacks, and can choose the wrong order."], "values": {"mean_charges_e": {"Ti": 1.35, "Fe": -0.45, "Si": -0.45}, "charges_of_unlike_sites_e": {"Fe1": -0.72, "Fe2": -0.32, "Si1": -0.88, "Si2": -0.19, "Si3": -0.34, "Si4": -0.59, "Si5": -0.35}, "mean_basin_volumes_Å3": {"Ti": 9.8, "Fe": 11.9, "Si": 14.7}}, "structure": {"cell": {"a": 4.899, "b": 7.632, "c": 16.369}, "sites": [["Ti", "4i", 0, 0, 0.1418], ["Ti", "8l", 0, 0.2658, 0.4067], ["Fe", "4g", 0, 0.2517, 0], ["Fe", "8k", 0.25, 0.25, 0.25], ["Si", "4e", 0.2579, 0, 0], ["Si", "4f", 0.2601, 0.5, 0], ["Si", "4i", 0, 0, 0.3034], ["Si", "4j", 0.5, 0, 0.2071], ["Si", "8l", 0, 0.3467, 0.1342]], "relaxed_in": "r²SCAN", "starting_structure": "a calculated one from the Alexandria database"}, "ground_state": {"method": "r²SCAN", "program": "our DFT code", "energy_above_hull_meV_per_atom": 0, "magnetic_order": "antiferromagnetic"}, "run_times": {"this_property": ["Our DFT code, r²SCAN single point with Bader charges (48 atoms, 160 k-points, spin-polarised): 5.2 min on 16 vCPUs (Intel Xeon)."]}}